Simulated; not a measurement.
{"formula": "ZnGa14Al", "space_group": "P4/mmm", "property": "relaxed structure and formation energy", "method": {"name": "r²SCAN", "program": "dft", "known_error": "On alloys and other crystals with few anions or none in our tests, it missed measured formation enthalpies by 0.05 eV per atom and volumes by 1.5% on average. Its competing phases and elements may have used any of our builds. Put on one zero, their energies agreed within 0.13 meV per atom in nine of ten, but about one magnetic run in fifty ended in another state."}, "notes": ["A learned potential took the relaxation's first steps, and DFT finished it. No distortion of lower symmetry was looked for, except any that an order of spins or orbitals brings, so the crystal may be unstable against one.", "The hull is built from a list of measured and predicted phases of these elements, in the same method. Most of those were relaxed by a learned potential and then loosely by DFT, which in a few left the potential's cell as it was.", "The states at the Fermi level are averaged over about 0.1 eV.", "A label such as Ga1 counts that element's sites, in the structure's order.", "The formation energy is relative to hcp Zn, α-Ga and fcc Al.", "Our list of phases has no other structure of this formula, so none was compared."], "caution": "Some of these results are doubtful; see the notes after them.", "structure": {"cell": {"a": 5.652, "c": 8.732}, "sites": [["Zn", "1a", 0, 0, 0], ["Ga", "1b", 0, 0, 0.5], ["Ga", "1d", 0.5, 0.5, 0.5], ["Ga", "2e", 0, 0.5, 0.5], ["Ga", "2f", 0, 0.5, 0], ["Ga", "8r", 0.2492, 0.2492, 0.2433], ["Al", "1c", 0.5, 0.5, 0]], "relaxed_in": "r²SCAN", "before_relaxation": {"source": "a calculated one from the Alexandria database", "space_group": "P4/mmm", "cell": {"a": 5.63, "c": 9.303}, "sites": [["Zn", "1a", 0, 0, 0], ["Ga", "1b", 0, 0, 0.5], ["Ga", "1d", 0.5, 0.5, 0.5], ["Ga", "2e", 0, 0.5, 0.5], ["Ga", "2f", 0, 0.5, 0], ["Ga", "8r", 0.2505, 0.2505, 0.244], ["Al", "1c", 0.5, 0.5, 0]]}}, "values": {"formation_energy_eV_per_atom": 0.132, "energy_above_hull_meV_per_atom": 132, "cohesive_energy_eV_per_atom": 2.67, "band_gap_eV": 0.0, "states_at_fermi_level_per_eV_per_atom": 0.34, "unenhanced_sommerfeld_coefficient_mJ_per_K2_per_mol_of_atoms": 0.79, "density_g_per_cm3": 6.36, "volume_Å3_per_atom": 17.43, "magnetic_order": "none", "dimensions_of_bonding": 3, "is_polar": false, "nearest_neighbours_Å": {"Ga–Ga": 2.82, "Ga–Al": 2.83, "Zn–Ga": 2.83}, "neighbours": {"Zn": "12 Ga (4 at 2.83 and 8 at 2.91 Å) [cuboctahedron]", "Ga1, Ga2 and Ga3": "12 Ga at 2.83 to 3.01 Å [cuboctahedron]", "Ga4": "2 Zn at 2.83 Å, 2 Al at 2.83 Å and 8 Ga at 2.92 Å [cuboctahedron]", "Ga5": "10 Ga at 2.82 to 3.01 Å, 1 Zn at 2.91 Å and 1 Al at 2.92 Å [cuboctahedron]", "Al": "12 Ga (4 at 2.83 and 8 at 2.92 Å) [cuboctahedron]"}, "shortest_distances_of_other_pairs_Å": {"Zn–Al": 4.0}, "lowest_mixture_of_other_formulas": [{"formula": "Ga", "share_of_atoms": 0.875}, {"formula": "Al", "share_of_atoms": 0.062}, {"formula": "Zn", "share_of_atoms": 0.062}], "energy_above_that_mixture_meV_per_atom": 132}, "notes_on_the_results": {"notes": ["In a separate calculation of its elastic constants at 0 K, a strain lowered the structure's energy, so it came out mechanically unstable. These values are for it undistorted.", "No moments survive from a start with parallel spins."]}, "run_times": {"relaxation_and_ground_state": ["The learned potential PET-MAD, first guess at the structure, which DFT may not use (16 atoms): 9 s on 4 vCPUs (AMD EPYC).", "r²SCAN single point, 3 runs (16 atoms): from 19 s (128 k-points, light settings) to 34 s (128 k-points, spin-polarised, light settings) on 4 vCPUs (Intel Xeon), summing to 76 s.", "r²SCAN relaxation, 2 runs (16 atoms): 21 s (150 k-points, 14 steps) and 41 s (720 k-points, 8 steps) on 16 vCPUs (Intel Xeon).", "r²SCAN single point with band energies (16 atoms, 150 k-points, bands at 97 k-points): 16 s on 16 vCPUs (Intel Xeon).", "Together these used 26 vCPU-minutes."]}}